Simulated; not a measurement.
{"series": "Rh adatoms on faces of Au", "what_changes": "the face", "about": "These values are gathered from the members' own records, and the series may have further members that aren't given here. A pair of members is compared in the methods that have both. The methods disagree on it if two put it in opposite orders, each by more than any stated margin, and it's otherwise too close to tell if one is within that margin. Signs are counted likewise. A percentage is null where the mean size is within the margin. Agreement between methods doesn't show that they're right.", "quantities": [{"quantity": "barrier for hopping, in the easiest direction, in eV", "methods_and_checks": ["Plane-wave PAW in the DFT code. Sites and paths were searched on a learned potential that was corrected to each member's first method, and were converged in every semilocal one, while any hybrid's values are single points. A barrier for hopping is the highest saddle on the lowest route that was found from the adatom's lowest site to a copy of it, less that site's energy. On flat faces, mostly of metals, r²SCAN+rVV10's barriers have a median error of 26% against 87 measurements, which misses our mark of 20%."], "members": [{"member": "Au(100)", "note": "Its own record lists a doubt, and the adatom is only metastable on the surface. A rearranged structure has an adsorption energy of -4.44 eV in r²SCAN+rVV10.", "r²SCAN+rVV10": 1.109, "PBEsol": 1.37, "RPBE": 1.09}, {"member": "Au(111)", "note": "Its own record lists a doubt.", "r²SCAN+rVV10": 0.106, "PBEsol": 0.144, "RPBE": 0.118}], "agreement": {"margin": 0.02, "all methods": {"on_each_member's_sign": {"agree": 2, "disagree": 0}, "on_each_pair's_order": {"agree": 1, "disagree": 0}}, "PBEsol against r²SCAN+rVV10": {"on_each_member's_sign": {"agree": 2, "disagree": 0}, "on_each_pair's_order": {"agree": 1, "disagree": 0}, "mean_difference": 0.15, "mean_absolute_difference_as_percent_of_the_mean_size": 24.6, "mean_absolute_difference_in_changes_between_members_as_percent_of_their_mean_size": 22.2}, "RPBE against r²SCAN+rVV10": {"on_each_member's_sign": {"agree": 2, "disagree": 0}, "on_each_pair's_order": {"agree": 1, "disagree": 0}, "mean_difference": -0.0035, "mean_absolute_difference_as_percent_of_the_mean_size": 2.6, "mean_absolute_difference_in_changes_between_members_as_percent_of_their_mean_size": 3.1}}}, {"quantity": "adsorption energy, in eV", "methods_and_checks": ["Plane-wave PAW in the DFT code. Sites and paths were searched on a learned potential that was corrected to each member's first method, and were converged in every semilocal one, while any hybrid's values are single points. An adsorption energy is from the clean slab and the free atom, and is negative where the atom binds. Against 26 measured adsorption energies of metal atoms, nearly all on metals, r²SCAN+rVV10's median error is 26% (0.53 eV; always guessing the measured median gives 15%), and it binds too strongly in 21. That misses our mark of 10%."], "members": [{"member": "Au(100)", "note": "Its own record lists a doubt, and the adatom is only metastable on the surface. A rearranged structure has an adsorption energy of -4.44 eV in r²SCAN+rVV10.", "r²SCAN+rVV10": -3.884, "PBEsol": -4.697, "RPBE": -3.28}, {"member": "Au(111)", "note": "Its own record lists a doubt.", "r²SCAN+rVV10": -3.207, "PBEsol": -3.941, "RPBE": -2.741}], "agreement": {"margin": 0.02, "all methods": {"on_each_member's_sign": {"agree": 2, "disagree": 0}, "on_each_pair's_order": {"agree": 1, "disagree": 0}}, "PBEsol against r²SCAN+rVV10": {"on_each_member's_sign": {"agree": 2, "disagree": 0}, "on_each_pair's_order": {"agree": 1, "disagree": 0}, "mean_difference": -0.774, "mean_absolute_difference_as_percent_of_the_mean_size": 21.8, "mean_absolute_difference_in_changes_between_members_as_percent_of_their_mean_size": 11.7}, "RPBE against r²SCAN+rVV10": {"on_each_member's_sign": {"agree": 2, "disagree": 0}, "on_each_pair's_order": {"agree": 1, "disagree": 0}, "mean_difference": 0.535, "mean_absolute_difference_as_percent_of_the_mean_size": 15.1, "mean_absolute_difference_in_changes_between_members_as_percent_of_their_mean_size": 20.4}}}]}